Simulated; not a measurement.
{"formula": "HfCoGa", "space_group": "P-62m", "property": "surface energy and work function", "of": {"face": "(1 0 -1 0)", "termination": "half a plane of HfCoGa, with Ga at 1.62 Å beneath it as cut"}, "method": {"name": "r²SCAN on a slab", "program": "dft", "known_error": "In our r²SCAN tests on four faces of Fe and Ni, work functions were 0.25 to 1.0 eV too low, and Fe's mean surface energy matched measurement; other magnets' are untested."}, "notes": ["The slab was started in the crystal's magnetic order, and no other was tried at the face.", "The surface stress is rough: in our test on one face of a metal, it went from 0.8 to 1.9 N/m with the mesh and the thickness.", "The moments are sizes, for each element's outermost atoms, however deep those lie. Each is within a sphere whose radius is about 0.4 of its atom's shortest bond, so a change in that bond at the face changes the value by that alone.", "The cut leaves half of one plane on each side, and a face that ends in a whole plane can have very different values.", "The slab is bare and stoichiometric. A learned potential (PET-OMat) chose its cut and starting positions, from which r²SCAN relaxed it. A reconstruction may have been missed, and no other thickness was tried.", "The values leave out spin–orbit coupling.", "The remaining notes are on the crystal's structure and ground state.", "r²SCAN can give a metal moments that are too large, or that the real one lacks, and can choose the wrong order."], "caution": "The crystal's structure or ground state is in some doubt; see the notes after the results.", "values": {"surface_energy_J_per_m2": 2.22, "work_function_eV": 4.11, "tensile_surface_stress_averaged_over_directions_N_per_m": 1.1, "outer_atoms_move_out_from_slab_middle_A": {"Ga": 0.16, "Co": -0.13, "Hf": -0.29}, "moment_within_spheres_of_topmost_atoms_μB": {"Co": 1.44}, "their_moment_within_spheres_in_the_crystal_μB": {"Co": 0.9}}, "structure": {"cell": {"a": 6.967, "c": 3.229}, "sites": [["Hf", "3f", 0.398, 0, 0], ["Co", "1a", 0, 0, 0], ["Co", "2d", "1/3", "2/3", 0.5], ["Ga", "3g", 0.7329, 0, 0.5]], "relaxed_in": "r²SCAN", "starting_structure": "a calculated one from the Materials Project", "slab": {"atoms": 36, "thickness_A": 12.1, "surface_cell": {"a": 3.23, "b": 13.93, "gamma": 90.0}}}, "ground_state": {"method": "r²SCAN", "program": "dft", "energy_above_hull_meV_per_atom": 0, "magnetic_order": "ferrimagnetic", "kind_of_order_is_decided_in_this_method": false}, "notes_on_the_results": {"notes": ["The cut breaks 17.8 Hf–Co (2.67 to 2.77 Å), 17.8 Hf–Ga (2.93 to 2.94 Å) and 13.3 Co–Ga (2.46 to 2.59 Å) bonds per nm², for the two new faces together.", "Another cut of this face gives 2.17 J/m², as the mean of its two sides.", "Another cut of this face gives 2.21 J/m², as the mean of its two sides.", "The remaining notes are on the crystal's structure and ground state.", "The magnetic order is undecided, since most of the net moment is that of Co spins, alone or in chains or layers, on which the other spins' couplings largely cancel, and no order was obtained that differs only in that these alternate."]}, "run_times": {"this_property": ["The learned potential PET-OMat, first guess at the structure, which DFT may not use (9 atoms): 9 s on 4 vCPUs (AMD EPYC).", "The learned potential PET-OMat, screening and relaxations of candidate slabs, 3 runs (at most 96 atoms): from 75 s (1 face) to 4.2 min (10 faces) on 16 vCPUs (AMD EPYC), summing to 7.4 min.", "r²SCAN relaxation in a fixed cell, 6 runs (spin-polarised, cell with vacuum): from 2.0 min (18 atoms, 72 k-points, 6 steps) to 13 min (45 atoms, 25 k-points, 8 steps) on 16 vCPUs (AMD EPYC), summing to 37 min.", "r²SCAN single point, 10 runs (spin-polarised): from 75 s (9 atoms, 1,496 k-points) to 18 min (45 atoms, 64 k-points, cell with vacuum) on 16 vCPUs, summing to 50 min.", "r²SCAN single point (9 atoms, 1,792 k-points, spin-polarised): 10 s on one H100 GPU.", "Together these used 25 vCPU-hours and 10 s of an H100.", "These runs were for 6 cuts of its faces together."]}}